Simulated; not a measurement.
{"formula": "CdZnTe2", "space_group": "P3m1", "property": "point defect", "of": {"defect": "Zn vacancy"}, "method": {"name": "HSE06 supercell at one k-point, with the atoms held where r²SCAN+rVV10 left them after a search in PBEsol, and corrected for its size", "program": "VASP 6.6.1, with our DFT code for the band gap and the permittivities, and pydefect 0.10.1 for the correction"}, "notes": ["Charges from +4 to −2 were calculated, in a supercell of 48 atoms whose images lie 11.5 Å apart. There, at one mean-value k-point, away from Γ, VASP relaxed 30 defect structures with PBEsol, and then, with r²SCAN+rVV10, the best at each charge that the defect held. A relaxation stops, often at its first step in the second functional, once it is predicted to gain under 4 meV more in the first or 8 meV in the second, and that gain is counted. One that runs out of steps may have up to 50 meV left. The size correction (after Kumagai and Oba) uses a static permittivity of 10.1 to 10.5 by axis.", "The remaining notes are on the crystal's structure and ground state.", "The gap in r²SCAN+rVV10 is typically 20 to 30% too narrow, by our tests.", "With spin–orbit coupling a gap in r²SCAN+rVV10 is usually too narrow, so it needn't be nearer the real one than the gap without."], "caution": "Some of these results are doubtful; see the notes after them.", "values": {"host_band_gap_eV": 1.69, "stable_charges": [2, 0, -1, -2], "further_charges_may_be_stable": true, "transition_levels": [{"charges": "+2/0", "above_valence_band_eV": 0.02, "below_conduction_band_eV": 1.67}, {"charges": "0/-1", "above_valence_band_eV": null, "below_conduction_band_eV": null}, {"charges": "-1/-2", "above_valence_band_eV": null, "below_conduction_band_eV": null}]}, "structure": {"cell": {"a": 4.434, "c": 7.355}, "sites": [["Cd", "1a", 0, 0, 0], ["Zn", "1b", "1/3", "2/3", 0.4924], ["Te", "1a", 0, 0, 0.3819], ["Te", "1b", "1/3", "2/3", 0.8508]], "relaxed_in": "r²SCAN+rVV10", "starting_structure": "a calculated one from the Alexandria database"}, "ground_state": {"method": "r²SCAN+rVV10", "program": "our DFT code", "energy_above_hull_meV_per_atom": 25, "magnetic_order": "none"}, "notes_on_the_results": {"notes": ["VASP then ran HSE06 on four of the defect's structures and on the perfect cell, with the atoms held. Those are the states that were stable in r²SCAN or might become so, and the hybrid hasn't tested any other charge. The valence-band top is the perfect cell's highest level, moved by r²SCAN's step from its k-point to the true top, and the gap of 1.7 eV is HSE06's by our DFT code. These values leave out spin–orbit coupling, which narrows the ground state's gap by 0.27 eV.", "A carrier is widely spread in the hybrid. In so small a cell its exchange with itself and the size correction then make its level too deep, so that isn't settled. In our tests such acceptors came out 0.15 to 0.35 eV deeper than measured.", "As the Fermi level rises through the gap, the defect's charge goes from +2 to 0, then −1, then −2. (+2/0) lies 0.02 eV above the valence-band top and 1.67 eV below the conduction-band bottom. It takes more than one electron at once, and there the charge +1 lies at most 0.02 eV higher (which is what a free hole adds to the charge of 0), so the size of any negative U isn't known. (0/−1) isn't settled, and came out 0.29 eV above the valence-band top and 1.39 eV below the conduction-band bottom. (−1/−2) isn't settled, and came out 0.42 eV above the valence-band top and 1.27 eV below the conduction-band bottom.", "Counting from the valence-band top, the study from r²SCAN+rVV10's energies, in the same gap, has (0/−1) at 0.17 eV; (−1/−2) at 0.30 eV.", "At a charge of −2, its 4 nearest Te (at first 2.64 to 2.69 Å away) move about 0.1 Å inwards. At a charge of −1, with one unpaired electron and 51% of the atoms' spin on seven Te, its 4 nearest Te (at first 2.64 to 2.69 Å away) move by 0.1 to 0.3 Å inwards. At a charge of 0, its 4 nearest Te (at first 2.64 to 2.69 Å away) move by 0.1 to 0.5 Å inwards, and two Te have formed a bond of 2.83 Å. At a charge of +2, one Te atom nearby moves 3.0 Å, into the empty site, and then has 3 Te at 2.98 Å.", "At a charge of −1 a carrier has a wide orbital, which in so small a cell gains up to 0.09 eV too much by exchange with itself, so it may be bound that much less.", "At a charge of 0 or above, the vacancy's holes can bond the anions around it in many ways. So further starting structures brought those anions together, or moved one towards the empty site. The most promising new structures, if any, were also relaxed in r²SCAN+rVV10, and count where it finds them clearly lower. A still lower one isn't ruled out. That near the valence-band top, and at so high a charge, (+2/0) may not lie in the gap at all, given the error of the correction for the cell's size.", "At a charge of +2 it has in effect become Te on Zn's site beside a vacancy of Te. No barrier to that change was calculated, so a plain vacancy may persist, with other levels. Only the nearest neighbours are listed, so longer bonds may be left out.", "The remaining notes are on the crystal's structure and ground state.", "Another structure of this formula, one from the Materials Project in space group I-42d, lies 22 meV per atom below the crystal."], "on_the_method": {"known_error": "This sort of defect wasn't checked systematically, but donors' levels deeper than 0.1 eV were 0.3 eV from measured ones on average, and anion vacancies' 0.5 eV."}}, "run_times": {"this_property": ["Our DFT code, r²SCAN single point, 2 runs (4 atoms): 3 s (75 k-points) and 6 s (375 k-points) on 4 vCPUs (AMD EPYC).", "Our DFT code, r²SCAN single point with band energies, 2 runs (4 atoms, 75 k-points): 4 s (bands at 7 k-points) and 7 s (bands at 68 k-points) on 4 vCPUs (AMD EPYC).", "Our DFT code, HSE06 single point (4 atoms, 144 k-points): 20 s on 16 vCPUs (AMD EPYC).", "Our DFT code, r²SCAN single point with band energies (4 atoms, 196 k-points, bands at 4 k-points): 6 s on 4 vCPUs (AMD EPYC).", "Our DFT code, r²SCAN DFPT Γ-point phonons, permittivity and Born charges with their ground state (4 atoms, 240 k-points, 756-point k-mesh for the density and further k-points of its own for the field's response): 38 s on 16 vCPUs (AMD EPYC).", "pydefect, finite-size charge corrections, 30 runs: 2 to 3 s each on 4 vCPUs (AMD EPYC), summing to 64 s.", "Its runs, timed or not, include those on the perfect crystal, and the semilocal search for the defect's structures."]}}